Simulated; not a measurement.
{"formula": "KAgAl2Br8", "space_group": "P-3", "property": "refractive index and optical absorption", "method": {"name": "r²SCAN+rVV10 by independent particles, moved to HSE06's gap, without excitons, local fields, phonons or spin–orbit coupling", "program": "dft", "known_error": "In our tests on 54 crystals with direct gaps over 1.2 eV, it missed the refractive index measured below the gap by 3% on average, while Abbe numbers were about a quarter too high, and absorption near the edge was often only half the measured."}, "notes": ["The onsets rest on HSE06's gap, which is too narrow in such halides, and leave out excitons, which lower a real edge and so take back part of that error. In our tests on five, that gap lay from 1.5 eV under the measured edge of absorption to 0.3 above it.", "The remaining notes are on the crystal's structure and ground state.", "r²SCAN+rVV10 puts Cu's and Ag's filled d levels too high, so such a compound's gap is typically 1 to 2 eV too narrow, and can close."], "structure": {"cell": {"a": 6.654, "c": 9.606}, "sites": [["K", "1a", 0, 0, 0], ["Ag", "1b", 0, 0, 0.5], ["Al", "2d", "1/3", "2/3", 0.2464], ["Br", "2d", "1/3", "2/3", 0.0067], ["Br", "6g", -0.0006, 0.3381, 0.3195]], "relaxed_in": "r²SCAN+rVV10", "starting_structure": "a calculated one from the Alexandria database"}, "values": {"refractive_index_at_long_wavelengths": 1.81, "electronic_permittivity": 3.26, "refractive_index_at_589_nm": 1.84, "birefringence_at_long_wavelengths": 0.004, "birefringence_at_589_nm": 0.004, "abbe_number": 34, "onset_of_direct_absorption_at_1_per_μm_eV": 5.26, "onset_above_band_gap_eV": 0.83, "onset_of_direct_absorption_at_10_per_μm_eV": 5.92, "direct_absorption_at_589_nm_per_μm": 0, "efficiency_of_an_ideal_solar_cell_0.5_μm_thick_by_direct_absorption_percent": 0.0}, "ground_state": {"method": "r²SCAN+rVV10", "program": "dft", "energy_above_hull_meV_per_atom": 6, "magnetic_order": "none"}, "notes_on_the_results": {"notes": ["Every transition is moved up by 0.78 eV, which makes the least direct gap 4.53 eV, as in HSE06. The band gap in HSE06 is 4.43 eV, and without phonons nothing is absorbed between the two.", "The transition across r²SCAN+rVV10's least direct gap, at Γ, is forbidden or nearly so: its Kane energy 2|p|²/m is under 0.01 eV. The first transition at that point whose mean Kane energy is 1 eV or more lies 0.90 eV higher.", "Direct absorption that is under 1 per μm, but can still matter in a thick piece, begins at the least direct gap of 4.53 eV.", "The polarisations' onsets lie close together: their spread, from where one reaches 1 per μm to where all do, is 0.01 eV.", "Up to 12 eV, the mean ε₂, smoothed by 0.1 eV, has peaks of 2.8 at 6.4 eV and 5.2 at 9.6 eV."]}, "run_times": {"this_property": ["HSE06 single point with band energies (12 atoms, 18 k-points, bands at 3 k-points): 25 s on 16 vCPUs (Intel Xeon).", "r²SCAN+rVV10 single point with independent-particle optics (12 atoms, 48 k-points, 110 bands, k·p interpolation between the k-points): 86 s on 4 vCPUs (Intel Xeon).", "r²SCAN+rVV10 single point with independent-particle optics (12 atoms, 48 k-points, 1 k-point for the optics, 32 empty bands): 20 s on 4 vCPUs (Intel Xeon).", "Together these used 14 vCPU-minutes."]}}